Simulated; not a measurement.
{"series": "Ions by the loss of OiPr from Si(OiPr)X2, in the gas", "what_changes": "the ligand X", "about": "These values are gathered from the members' own records, and the series may have further members that aren't given here. A pair of members is compared in the methods that have both. The methods disagree on it if two put it in opposite orders, each by more than any stated margin, and it's otherwise too close to tell if one is within that margin. Signs are counted likewise. A percentage is null where the mean size is within the margin. Agreement between methods doesn't show that they're right.", "quantities": [{"quantity": "the threshold at 0 K of dissociative attachment, with the electron on what is lost, in eV", "methods_and_checks": ["A threshold is the least energy that an electron has to bring for the parts at rest, with no barrier or resonance calculated, and a negative one means that the step gives out energy. Single points in PySCF, in a triple-zeta basis with diffuse functions (quadruple zeta for CCSD(T)), on ωB97X-D3(BJ) structures, with a shared spin–orbit shift and, unless the value is vertical, zero-point energy. A member may never have been made. Each ion has the lowest form that any start reached. Other isomers weren't searched for, and may lie lower. Thresholds of attachment aren't checked against measurements."], "members": [{"member": "e⁻ + SiH2(OiPr) → SiH2 + OiPr⁻ (X = H)", "ωB97M-V": 1.91, "PBE0-D3(BJ)": 2.18, "r²SCAN-D4": 2.25, "B2GP-PLYP-D3(BJ)": 2.11, "CCSD(T)": 1.98}, {"member": "e⁻ + SiMe2(OiPr) → SiMe2 + OiPr⁻ (X = Me)", "ωB97M-V": 1.95, "PBE0-D3(BJ)": 2.2, "r²SCAN-D4": 2.26, "B2GP-PLYP-D3(BJ)": 2.14, "CCSD(T)": 2.04}, {"member": "e⁻ + SiF2(OiPr) → SiF2 + OiPr⁻ (X = F)", "ωB97M-V": 0.98, "PBE0-D3(BJ)": 1.3, "r²SCAN-D4": 1.4, "B2GP-PLYP-D3(BJ)": 1.24, "CCSD(T)": 1.14}, {"member": "e⁻ + SiCl2(OiPr) → SiCl2 + OiPr⁻ (X = Cl)", "ωB97M-V": 1.22, "PBE0-D3(BJ)": 1.49, "r²SCAN-D4": 1.55, "B2GP-PLYP-D3(BJ)": 1.44, "CCSD(T)": 1.34}, {"member": "e⁻ + Si(NMe2)2(OiPr) → Si(NMe2)2 + OiPr⁻ (X = NMe2, dimethylamido)", "ωB97M-V": 1.12, "PBE0-D3(BJ)": 1.33, "r²SCAN-D4": 1.37, "B2GP-PLYP-D3(BJ)": 1.27}, {"member": "e⁻ + Si(OMe)2(OiPr) → Si(OMe)2 + OiPr⁻ (X = OMe, methoxo)", "ωB97M-V": 0.97, "PBE0-D3(BJ)": 1.24, "r²SCAN-D4": 1.31, "B2GP-PLYP-D3(BJ)": 1.17, "CCSD(T)": 1.11}], "agreement": {"margin": 0.05, "all methods": {"on_each_member's_sign": {"agree": 6, "disagree": 0}, "on_each_pair's_order": {"agree": 12, "disagree": 0, "too_close_to_tell": 3}}, "PBE0-D3(BJ) against ωB97M-V": {"on_each_member's_sign": {"agree": 6, "disagree": 0}, "on_each_pair's_order": {"agree": 12, "disagree": 0, "too_close_to_tell": 3}, "mean_difference": 0.265, "mean_absolute_difference_as_percent_of_the_mean_size": 19.5, "mean_absolute_difference_in_changes_between_members_as_percent_of_their_mean_size": 7.8}, "r²SCAN-D4 against ωB97M-V": {"on_each_member's_sign": {"agree": 6, "disagree": 0}, "on_each_pair's_order": {"agree": 12, "disagree": 0, "too_close_to_tell": 3}, "mean_difference": 0.332, "mean_absolute_difference_as_percent_of_the_mean_size": 24.4, "mean_absolute_difference_in_changes_between_members_as_percent_of_their_mean_size": 12.2}, "B2GP-PLYP-D3(BJ) against ωB97M-V": {"on_each_member's_sign": {"agree": 6, "disagree": 0}, "on_each_pair's_order": {"agree": 12, "disagree": 0, "too_close_to_tell": 3}, "mean_difference": 0.203, "mean_absolute_difference_as_percent_of_the_mean_size": 15.0, "mean_absolute_difference_in_changes_between_members_as_percent_of_their_mean_size": 8.2}, "CCSD(T) against ωB97M-V": {"on_each_member's_sign": {"agree": 5, "disagree": 0}, "on_each_pair's_order": {"agree": 8, "disagree": 0, "too_close_to_tell": 2}, "mean_difference": 0.116, "mean_absolute_difference_as_percent_of_the_mean_size": 8.3, "mean_absolute_difference_in_changes_between_members_as_percent_of_their_mean_size": 8.0}}}, {"quantity": "the threshold at 0 K of dissociative ionisation, in eV", "methods_and_checks": ["A threshold is the least energy that an electron has to bring for the parts at rest, with no barrier or resonance calculated, and a negative one means that the step gives out energy. Single points in PySCF, in a triple-zeta basis with diffuse functions (quadruple zeta for CCSD(T)), on ωB97X-D3(BJ) structures, with a shared spin–orbit shift and, unless the value is vertical, zero-point energy. A member may never have been made. Each ion has the lowest form that any start reached. Other isomers weren't searched for, and may lie lower. The check that follows covers only the members that are marked as within it. On 16 measured thresholds of dissociative ionisation (of halomethanes, three hydrides and three carbonyls), ωB97M-V is off by a mean of 0.25 eV (2.1%), which passes the limit of 3% that was set beforehand, as do its trends."], "members": [{"member": "e⁻ + SiH2(OiPr) → SiH2⁺ + OiPr + 2 e⁻ (X = H)", "ωB97M-V": 12.68, "PBE0-D3(BJ)": 12.74, "r²SCAN-D4": 12.79, "B2GP-PLYP-D3(BJ)": 12.79, "CCSD(T)": 12.91}, {"member": "e⁻ + SiMe2(OiPr) → SiMe2⁺ + OiPr + 2 e⁻ (X = Me)", "ωB97M-V": 11.42, "PBE0-D3(BJ)": 11.4, "r²SCAN-D4": 11.41, "B2GP-PLYP-D3(BJ)": 11.56, "CCSD(T)": 11.71}, {"member": "e⁻ + SiF2(OiPr) → SiF2⁺ + OiPr + 2 e⁻ (X = F)", "ωB97M-V": 13.5, "PBE0-D3(BJ)": 13.54, "r²SCAN-D4": 13.51, "B2GP-PLYP-D3(BJ)": 13.65, "CCSD(T)": 13.74}, {"member": "e⁻ + SiCl2(OiPr) → SiCl2⁺ + OiPr + 2 e⁻ (X = Cl)", "ωB97M-V": 12.57, "PBE0-D3(BJ)": 12.57, "r²SCAN-D4": 12.55, "B2GP-PLYP-D3(BJ)": 12.72, "CCSD(T)": 12.8}, {"member": "e⁻ + Si(NMe2)2(OiPr) → Si(NMe2)2⁺ + OiPr + 2 e⁻ (X = NMe2, dimethylamido)", "ωB97M-V": 10.4, "PBE0-D3(BJ)": 10.3, "r²SCAN-D4": 10.27, "B2GP-PLYP-D3(BJ)": 10.42}, {"member": "e⁻ + Si(OMe)2(OiPr) → Si(OMe)2⁺ + OiPr + 2 e⁻ (X = OMe, methoxo)", "ωB97M-V": 11.3, "PBE0-D3(BJ)": 11.29, "r²SCAN-D4": 11.25, "B2GP-PLYP-D3(BJ)": 11.37, "CCSD(T)": 11.53}], "agreement": {"margin": 0.05, "all methods": {"on_each_member's_sign": {"agree": 6, "disagree": 0}, "on_each_pair's_order": {"agree": 15, "disagree": 0}}, "PBE0-D3(BJ) against ωB97M-V": {"on_each_member's_sign": {"agree": 6, "disagree": 0}, "on_each_pair's_order": {"agree": 15, "disagree": 0}, "mean_difference": -0.005, "mean_absolute_difference_as_percent_of_the_mean_size": 0.3, "mean_absolute_difference_in_changes_between_members_as_percent_of_their_mean_size": 4.8}, "r²SCAN-D4 against ωB97M-V": {"on_each_member's_sign": {"agree": 6, "disagree": 0}, "on_each_pair's_order": {"agree": 15, "disagree": 0}, "mean_difference": -0.015, "mean_absolute_difference_as_percent_of_the_mean_size": 0.5, "mean_absolute_difference_in_changes_between_members_as_percent_of_their_mean_size": 6.7}, "B2GP-PLYP-D3(BJ) against ωB97M-V": {"on_each_member's_sign": {"agree": 6, "disagree": 0}, "on_each_pair's_order": {"agree": 15, "disagree": 0}, "mean_difference": 0.107, "mean_absolute_difference_as_percent_of_the_mean_size": 0.9, "mean_absolute_difference_in_changes_between_members_as_percent_of_their_mean_size": 4.4}, "CCSD(T) against ωB97M-V": {"on_each_member's_sign": {"agree": 5, "disagree": 0}, "on_each_pair's_order": {"agree": 10, "disagree": 0}, "mean_difference": 0.244, "mean_absolute_difference_as_percent_of_the_mean_size": 2.0, "mean_absolute_difference_in_changes_between_members_as_percent_of_their_mean_size": 2.3}}}, {"quantity": "the threshold at 0 K of dissociative attachment, with the electron on what remains, in eV", "methods_and_checks": ["A threshold is the least energy that an electron has to bring for the parts at rest, with no barrier or resonance calculated, and a negative one means that the step gives out energy. Single points in PySCF, in a triple-zeta basis with diffuse functions (quadruple zeta for CCSD(T)), on ωB97X-D3(BJ) structures, with a shared spin–orbit shift and, unless the value is vertical, zero-point energy. A member may never have been made. Each ion has the lowest form that any start reached. Other isomers weren't searched for, and may lie lower. Thresholds of attachment aren't checked against measurements."], "members": [{"member": "e⁻ + SiH2(OiPr) → SiH2⁻ + OiPr (X = H)", "ωB97M-V": 2.66, "PBE0-D3(BJ)": 2.57, "r²SCAN-D4": 2.54, "B2GP-PLYP-D3(BJ)": 2.86, "CCSD(T)": 2.74}, {"member": "e⁻ + SiMe2(OiPr) → SiMe2⁻ + OiPr (X = Me)", "ωB97M-V": 3.35, "PBE0-D3(BJ)": 3.28, "r²SCAN-D4": 3.27, "B2GP-PLYP-D3(BJ)": 3.51, "CCSD(T)": 3.42}, {"member": "e⁻ + SiF2(OiPr) → SiF2⁻ + OiPr (X = F)", "ωB97M-V": 2.5, "PBE0-D3(BJ)": 2.48, "r²SCAN-D4": 2.57, "B2GP-PLYP-D3(BJ)": 2.74, "CCSD(T)": 2.72}, {"member": "e⁻ + SiCl2(OiPr) → SiCl2⁻ + OiPr (X = Cl)", "ωB97M-V": 1.87, "PBE0-D3(BJ)": 1.81, "r²SCAN-D4": 1.88, "B2GP-PLYP-D3(BJ)": 2.05, "CCSD(T)": 2.01}], "agreement": {"margin": 0.05, "all methods": {"on_each_member's_sign": {"agree": 4, "disagree": 0}, "on_each_pair's_order": {"agree": 5, "disagree": 0, "too_close_to_tell": 1}}, "PBE0-D3(BJ) against ωB97M-V": {"on_each_member's_sign": {"agree": 4, "disagree": 0}, "on_each_pair's_order": {"agree": 6, "disagree": 0}, "mean_difference": -0.06, "mean_absolute_difference_as_percent_of_the_mean_size": 2.3, "mean_absolute_difference_in_changes_between_members_as_percent_of_their_mean_size": 4.8}, "r²SCAN-D4 against ωB97M-V": {"on_each_member's_sign": {"agree": 4, "disagree": 0}, "on_each_pair's_order": {"agree": 5, "disagree": 0, "too_close_to_tell": 1}, "mean_difference": -0.03, "mean_absolute_difference_as_percent_of_the_mean_size": 2.7, "mean_absolute_difference_in_changes_between_members_as_percent_of_their_mean_size": 14.3}, "B2GP-PLYP-D3(BJ) against ωB97M-V": {"on_each_member's_sign": {"agree": 4, "disagree": 0}, "on_each_pair's_order": {"agree": 6, "disagree": 0}, "mean_difference": 0.195, "mean_absolute_difference_as_percent_of_the_mean_size": 7.5, "mean_absolute_difference_in_changes_between_members_as_percent_of_their_mean_size": 5.7}, "CCSD(T) against ωB97M-V": {"on_each_member's_sign": {"agree": 4, "disagree": 0}, "on_each_pair's_order": {"agree": 5, "disagree": 0, "too_close_to_tell": 1}, "mean_difference": 0.127, "mean_absolute_difference_as_percent_of_the_mean_size": 4.9, "mean_absolute_difference_in_changes_between_members_as_percent_of_their_mean_size": 11.1}}}]}